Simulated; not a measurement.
{"material": "amorphous Zn₀.₆Ti₀.₄O₁.₀₂N₀.₂₅ on 4H-SiC", "family": "amorphous insulators on GaN and silicon carbide", "design": {"channel": "4H-SiC", "host": "Zn", "guest": "Ti", "share": 0.4, "nitrogen": 0.2}, "what": "one cell of amorphous Zn₀.₆Ti₀.₄O₁.₀₂N₀.₂₅", "formula": "Ti22Zn33N14O56", "method": "Quenched from the melt with the learned potential PET-MAD, which also gave the vibrations, and relaxed with its cell in r²SCAN (our DFT code). The gap with vibrations is from one snapshot, so its difference from the gap at rest is noisy. A gap is at Γ. It passes over one filled level for every 20 anions, and up to as many empty ones that are spread over fewer than ten atoms. The optical permittivity is from r²SCAN in VASP.", "check_against_measurements": {"summary": "Barriers for holes were compared with 18 photoemission values from three groups, mostly of simple oxides on GaN. A change of insulator within one group's values was 0.63 eV off, against 1.03 eV for predicting no change, but among the metal oxides alone it was hardly better than predicting no change. Barriers for electrons failed the same check (1.6 eV off, no better than no change), and oxynitrides, the interface's own dipole and the other properties are unchecked.", "properties": {"barrier for holes": {"bar": "missed, with an error in a change of 0.63 eV, where 0.5 was allowed and predicting no change gives 1.03", "least_change_taken_as_resolved": "0.65 eV"}}, "failed": {"barrier for electrons": "an error in a change of 1.63 eV, against a bar of 0.50 and 1.60 for predicting no change"}}, "known_limit": "Against 12 measured cases on GaN and SiC, ten of this method's conduction edges were within about 0.8 eV, as often high as low. MgO's was about 3 eV too low, and that of an oxide of Al and Ti 1.5 eV too high. So a change in the barrier for electrons between insulators was no better than predicting none.", "caveats": ["By our own rule, a cell is partly crystallised if its cations' strongest Bragg peak is over half a perfect crystal's. Glassy ones have 0.15 to 0.4 of it, and some lie between.", "The hybrid's gaps of these glasses can miss those of real films by about 2 eV either way. Silica's is 9.9 eV against a measured 8.9 (Afanas'ev and Stesmans, 2000), and MgO's barriers on GaN are 2.3 eV for holes and 0.1 for electrons, against a measured 1.2 and 2.8 (Supardan and colleagues, 2019)."], "quench_ps": 15.0, "partly_crystallised": false, "density_g_cm3": 4.648, "optical_permittivity_zz": 4.969, "gap_ev": {"r2scan": 2.633, "hse06": 3.659, "dielectric_dependent_pbe0": 3.986, "dielectric_dependent_pbe0_with_vibrations": 3.703}, "cations": {"Ti": {"anions_around": 5.227, "median_bond_angstrom": 1.952}, "Zn": {"anions_around": 3.788, "median_bond_angstrom": 1.975}}, "largest_force_left_ev_angstrom": 0.02, "structure_from_learned_potential": {"lattice_angstrom": [[11.565, 0.0, 0.0], [0.0, 11.565, 0.0], [0.0, 0.0, 11.565]], "sites_fractional": [["Zn", 0.7039, 0.5301, 0.4529], ["O", 0.6235, 0.2115, 0.6941], ["Zn", 0.876, 0.4204, 0.8872], ["O", 0.8443, 0.4052, 0.1913], ["Zn", 0.5222, 0.581, 0.2503], ["O", 0.8365, 0.6065, 0.5328], ["O", 0.1504, 0.6141, 0.8852], ["Ti", 0.8196, 0.9457, 0.8156], ["Ti", 0.4113, 0.6268, 0.6982], ["O", 0.8731, 0.8013, 0.7345], ["O", 0.3434, 0.9837, 0.1412], ["O", 0.4405, 0.7053, 0.1624], ["Zn", 0.8905, 0.0742, 0.549], ["Ti", 0.9834, 0.8027, 0.2899], ["O", 0.7193, 0.6416, 0.7407], ["Ti", 0.1182, 0.0041, 0.8455], ["O", 0.5489, 0.3815, 0.8633], ["Zn", 0.3049, 0.6458, 0.0893], ["O", 0.2207, 0.3404, 0.5036], ["Ti", 0.5295, 0.7743, 0.4439], ["O", 0.3092, 0.9939, 0.8398], ["O", 0.0324, 0.4688, 0.598], ["O", 0.4515, 0.935, 0.5522], ["Zn", 0.7831, 0.9848, 0.2747], ["N", 0.2034, 0.7703, 0.0419], ["O", 0.4225, 0.2388, 0.1162], ["Ti", 0.5055, 0.3322, 0.7006], ["Zn", 0.4627, 0.5086, 0.9694], ["N", 0.6069, 0.6427, 0.3808], ["O", 0.9401, 0.1437, 0.1547], ["O", 0.1716, 0.6041, 0.4406], ["Ti", 0.6093, 0.0877, 0.8057], ["Zn", 0.28, 0.7233, 0.4568], ["O", 0.4287, 0.6896, 0.5481], ["O", 0.1587, 0.295, 0.0507], ["O", 0.0389, 0.5038, 0.0424], ["Ti", 0.3963, 0.4007, 0.1703], ["Zn", 0.1411, 0.2914, 0.2269], ["O", 0.0671, 0.6772, 0.6404], ["N", 0.7254, 0.0508, 0.9142], ["Zn", 0.7745, 0.7417, 0.6041], ["O", 0.3561, 0.7608, 0.7627], ["Zn", 0.0362, 0.181, 0.0126], ["Zn", 0.1776, 0.922, 0.1144], ["N", 0.5327, 0.8896, 0.0417], ["Zn", 0.8733, 0.3512, 0.3615], ["Zn", 0.5701, 0.7685, 0.933], ["N", 0.3657, 0.2874, 0.7339], ["Zn", 0.8676, 0.4942, 0.6519], ["O", 0.3147, 0.2917, 0.2961], ["Ti", 0.3355, 0.9726, 0.4607], ["O", 0.7588, 0.41, 0.7398], ["Ti", 0.6302, 0.5203, 0.8076], ["Zn", 0.2494, 0.3819, 0.6689], ["Zn", 0.3967, 0.9124, 0.7145], ["O", 0.4969, 0.1338, 0.9068], ["O", 0.5561, 0.9525, 0.7523], ["O", 0.1771, 0.1249, 0.2413], ["O", 0.3762, 0.5031, 0.2917], ["N", 0.3121, 0.4814, 0.0432], ["O", 0.282, 0.1093, 0.5321], ["Zn", 0.6495, 0.0104, 0.0612], ["Ti", 0.0677, 0.6734, 0.0336], ["O", 0.1332, 0.453, 0.2462], ["O", 0.9986, 0.7638, 0.4464], ["O", 0.1327, 0.8617, 0.768], ["Ti", 0.4584, 0.8576, 0.1871], ["Zn", 0.6276, 0.9807, 0.5855], ["O", 0.9055, 0.0411, 0.3805], ["N", 0.6833, 0.093, 0.2006], ["O", 0.1413, 0.4038, 0.8096], ["Zn", 0.0503, 0.3042, 0.52], ["Zn", 0.4153, 0.9905, 0.9706], ["O", 0.7387, 0.621, 0.1499], ["Ti", 0.9936, 0.512, 0.2137], ["Zn", 0.812, 0.7663, 0.0802], ["Ti", 0.838, 0.6899, 0.8391], ["N", 0.5164, 0.6266, 0.8631], ["O", 0.5259, 0.4953, 0.6717], ["O", 0.6609, 0.0864, 0.4626], ["O", 0.1394, 0.1379, 0.7703], ["Zn", 0.6306, 0.2438, 0.4753], ["O", 0.275, 0.5506, 0.6891], ["N", 0.9403, 0.2711, 0.9061], ["Ti", 0.3454, 0.2313, 0.4538], ["Zn", 0.8024, 0.1937, 0.9321], ["O", 0.7488, 0.5262, 0.9421], ["Ti", 0.1017, 0.5581, 0.7461], ["Zn", 0.7808, 0.2704, 0.6546], ["O", 0.4759, 0.2919, 0.5173], ["N", 0.4072, 0.0909, 0.3508], ["O", 0.1278, 0.0357, 0.9995], ["Zn", 0.9942, 0.2233, 0.7573], ["O", 0.2183, 0.8705, 0.5265], ["N", 0.832, 0.8307, 0.2367], ["O", 0.7351, 0.3684, 0.4526], ["O", 0.942, 0.561, 0.8025], ["N", 0.5493, 0.4581, 0.1271], ["O", 0.653, 0.8219, 0.5318], ["O", 0.0137, 0.2539, 0.3522], ["O", 0.744, 0.8022, 0.9236], ["Ti", 0.0838, 0.8429, 0.6108], ["Ti", 0.1663, 0.4274, 0.9714], ["Ti", 0.7154, 0.4738, 0.0955], ["O", 0.3724, 0.8315, 0.3605], ["Zn", 0.7168, 0.7282, 0.291], ["N", 0.9293, 0.2266, 0.6047], ["O", 0.769, 0.0161, 0.6848], ["O", 0.9441, 0.7381, 0.9673], ["O", 0.068, 0.9306, 0.2459], ["N", 0.0212, 0.6716, 0.1962], ["O", 0.575, 0.8718, 0.2982], ["O", 0.7082, 0.3012, 0.0347], ["Ti", 0.0145, 0.0952, 0.2825], ["Ti", 0.0196, 0.6024, 0.4899], ["O", 0.952, 0.5077, 0.3722], ["Zn", 0.7823, 0.2228, 0.1653], ["Ti", 0.3369, 0.1357, 0.2132], ["Zn", 0.5715, 0.0643, 0.32], ["Zn", 0.2414, 0.465, 0.3819], ["Zn", 0.5469, 0.2683, 0.0005], ["Zn", 0.2348, 0.7715, 0.8741], ["Zn", 0.3087, 0.1502, 0.7856], ["O", 0.9993, 0.9605, 0.5948], ["O", 0.9553, 0.0055, 0.8475]]}, "structure_after_r2scan": {"lattice_angstrom": [[11.68, -0.051, -0.031], [-0.051, 11.65, 0.298], [-0.031, 0.298, 11.305]], "sites_fractional": [["Zn", 0.7005, 0.5262, 0.4655], ["O", 0.6223, 0.2163, 0.6938], ["Zn", 0.8709, 0.4178, 0.8934], ["O", 0.8417, 0.3974, 0.2051], ["Zn", 0.5192, 0.578, 0.2605], ["O", 0.8413, 0.6061, 0.5287], ["O", 0.1486, 0.6152, 0.8922], ["Ti", 0.8215, 0.943, 0.8132], ["Ti", 0.4117, 0.6285, 0.7005], ["O", 0.8797, 0.8019, 0.7266], ["O", 0.3435, 0.9886, 0.1376], ["O", 0.435, 0.705, 0.1703], ["Zn", 0.8842, 0.0765, 0.5422], ["Ti", 0.9804, 0.8017, 0.2862], ["O", 0.7226, 0.6432, 0.7356], ["Ti", 0.1177, 0.0091, 0.835], ["O", 0.5462, 0.3849, 0.8692], ["Zn", 0.3011, 0.6481, 0.0942], ["O", 0.2221, 0.3371, 0.5094], ["Ti", 0.5356, 0.7758, 0.4403], ["O", 0.3075, 0.9974, 0.8249], ["O", 0.0401, 0.4704, 0.6103], ["O", 0.4566, 0.9286, 0.5522], ["Zn", 0.7777, 0.9782, 0.2656], ["N", 0.1982, 0.7713, 0.0449], ["O", 0.4235, 0.245, 0.118], ["Ti", 0.5044, 0.3341, 0.7106], ["Zn", 0.4671, 0.5161, 0.9755], ["N", 0.6083, 0.6415, 0.386], ["O", 0.9403, 0.1433, 0.1479], ["O", 0.1729, 0.6097, 0.4382], ["Ti", 0.6115, 0.0867, 0.8066], ["Zn", 0.2802, 0.7282, 0.4604], ["O", 0.4295, 0.6915, 0.5464], ["O", 0.1568, 0.298, 0.0608], ["O", 0.0344, 0.5051, 0.0504], ["Ti", 0.3986, 0.4005, 0.1758], ["Zn", 0.14, 0.2899, 0.2367], ["O", 0.072, 0.6786, 0.64], ["N", 0.7318, 0.047, 0.9118], ["Zn", 0.784, 0.7423, 0.5937], ["O", 0.3526, 0.7579, 0.7639], ["Zn", 0.0433, 0.1856, 0.0058], ["Zn", 0.1782, 0.924, 0.1098], ["N", 0.5253, 0.8894, 0.0326], ["Zn", 0.8749, 0.3369, 0.3889], ["Zn", 0.5679, 0.7759, 0.9223], ["N", 0.3667, 0.2825, 0.7356], ["Zn", 0.8763, 0.4948, 0.6564], ["O", 0.3095, 0.2887, 0.2947], ["Ti", 0.3407, 0.9698, 0.46], ["O", 0.7567, 0.4147, 0.7389], ["Ti", 0.6313, 0.5225, 0.804], ["Zn", 0.2514, 0.3854, 0.6806], ["Zn", 0.4017, 0.9091, 0.7184], ["O", 0.5096, 0.1314, 0.9149], ["O", 0.56, 0.9515, 0.7556], ["O", 0.1786, 0.1178, 0.2484], ["O", 0.3794, 0.4933, 0.3025], ["N", 0.3151, 0.4871, 0.0488], ["O", 0.2934, 0.1041, 0.5471], ["Zn", 0.6411, 0.0104, 0.0574], ["Ti", 0.0636, 0.6726, 0.0382], ["O", 0.1323, 0.4525, 0.2531], ["O", 0.9966, 0.7654, 0.4474], ["O", 0.1294, 0.8654, 0.7653], ["Ti", 0.4557, 0.8576, 0.1827], ["Zn", 0.6296, 0.9752, 0.5858], ["O", 0.8983, 0.0339, 0.3735], ["N", 0.6815, 0.0941, 0.1941], ["O", 0.1477, 0.4076, 0.8237], ["Zn", 0.06, 0.2985, 0.5207], ["Zn", 0.4059, 0.9994, 0.9644], ["O", 0.7493, 0.6137, 0.1526], ["Ti", 0.9903, 0.5053, 0.2237], ["Zn", 0.8081, 0.7663, 0.0752], ["Ti", 0.8398, 0.6887, 0.8354], ["N", 0.5225, 0.6304, 0.8583], ["O", 0.5254, 0.4979, 0.6709], ["O", 0.658, 0.0891, 0.4618], ["O", 0.1285, 0.1416, 0.7471], ["Zn", 0.6195, 0.2402, 0.4813], ["O", 0.2757, 0.552, 0.693], ["N", 0.9396, 0.2706, 0.8986], ["Ti", 0.3454, 0.231, 0.4546], ["Zn", 0.805, 0.1895, 0.936], ["O", 0.7488, 0.5258, 0.9435], ["Ti", 0.1043, 0.5594, 0.7498], ["Zn", 0.7753, 0.2849, 0.6434], ["O", 0.4706, 0.2964, 0.5125], ["N", 0.408, 0.0932, 0.3528], ["O", 0.1343, 0.0435, 0.9898], ["Zn", 0.9827, 0.226, 0.746], ["O", 0.2162, 0.8725, 0.5232], ["N", 0.829, 0.8277, 0.232], ["O", 0.7284, 0.3656, 0.4665], ["O", 0.943, 0.5627, 0.8058], ["N", 0.5522, 0.4599, 0.1353], ["O", 0.6576, 0.8225, 0.528], ["O", 0.0159, 0.2421, 0.3522], ["O", 0.7432, 0.8018, 0.9132], ["Ti", 0.0799, 0.8475, 0.6055], ["Ti", 0.1675, 0.4354, 0.9828], ["Ti", 0.7165, 0.4699, 0.102], ["O", 0.3715, 0.839, 0.3593], ["Zn", 0.7246, 0.7148, 0.2917], ["N", 0.919, 0.2343, 0.5855], ["O", 0.7727, 0.0141, 0.6766], ["O", 0.9406, 0.7377, 0.968], ["O", 0.0631, 0.9288, 0.2364], ["N", 0.0161, 0.6666, 0.2046], ["O", 0.5725, 0.8728, 0.294], ["O", 0.7134, 0.3048, 0.0347], ["Ti", 0.012, 0.0903, 0.2793], ["Ti", 0.0233, 0.6022, 0.4909], ["O", 0.9599, 0.4913, 0.3883], ["Zn", 0.7869, 0.224, 0.1722], ["Ti", 0.3328, 0.1361, 0.2112], ["Zn", 0.5705, 0.0692, 0.3165], ["Zn", 0.2394, 0.4702, 0.3877], ["Zn", 0.5522, 0.2667, 0.0065], ["Zn", 0.23, 0.7733, 0.8729], ["Zn", 0.2947, 0.1394, 0.7228], ["O", 0.0046, 0.9701, 0.5838], ["O", 0.9567, 0.0022, 0.8443]]}, "run_times": ["r²SCAN and HSE06 on the channel's crystal in our DFT code (8 atoms): 8 s on 16 vCPUs (Intel Xeon).", "melt, quench and vibrations of the glass with PET-MAD, 6 runs (125 atoms): 2,116 to 4,149 s each on 4 vCPUs (AMD EPYC).", "r²SCAN relaxation of the glass in our DFT code, 6 runs (125 atoms): 330 to 1,389 s each on 16 vCPUs (AMD EPYC, Intel Xeon).", "levels of the glass in our DFT code, once with HSE06 and twice with dielectric-dependent PBE0, 6 runs (125 atoms): 456 to 1,159 s each on 16 vCPUs (AMD EPYC, Intel Xeon).", "melt and quench of the insulator on the channel with PET-MAD, 10 runs (293 atoms): 778 to 2,453 s each on 16 vCPUs (AMD EPYC, Intel Xeon).", "r²SCAN relaxation of the stack in our DFT code, 10 runs (389 atoms): 245 to 793 s each on 16 vCPUs (AMD EPYC, Intel Xeon)."]}